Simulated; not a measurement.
{"formula": "Ag2W2O7", "space_group": "P-1", "property": "electric field gradients and quadrupole couplings", "method": {"name": "r²SCAN", "program": "dft", "known_error": "In our tests on 74 crystals, 83 quadrupole couplings of various elements lay typically 10% from the measured ones, and within 25% four times in five, though small ones can be far off."}, "notes": ["The gradients are for atoms at rest. Vzz is the tensor's principal value of largest size. A coupling is the size of eQVzz/h, for the isotope's tabulated quadrupole moment Q (Stone, IAEA, INDC(NDS)-0833, 2021). A site's number counts its element's sites in the structure's order.", "Spin–orbit coupling is left out, which can move the gradients at and beside W. In our tests it moved some heavy elements' by next to nothing, and Bi's in Bi₂Se₃ by over half.", "We haven't compared a gradient at W1 and W2 with measurement, so the known error doesn't cover it.", "The remaining notes are on the crystal's structure and ground state.", "r²SCAN puts Cu's and Ag's filled d levels too high, so such a compound's gap is typically 0.8 to 1.5 eV too narrow, and can close."], "caution": "Some of these results are doubtful; see the notes after them.", "values": {"sites": {"Ag1": {"Vzz_1e21_V_per_m2": -10.0, "asymmetry": 0.62}, "Ag2": {"Vzz_1e21_V_per_m2": 8.31, "asymmetry": 0.94}, "W1": {"Vzz_1e21_V_per_m2": 14.0, "asymmetry": 0.09}, "W2": {"Vzz_1e21_V_per_m2": 20.7, "asymmetry": 0.35}, "O1": {"Vzz_1e21_V_per_m2": -5.22, "asymmetry": 0.31, "Vzz_axis": "at 87° to its shortest bond (to W)", "isotope": "17O", "quadrupole_coupling_size_MHz": 3.23, "highest_NQR_line_MHz": 0.952}, "O2": {"Vzz_1e21_V_per_m2": -2.58, "asymmetry": 0.61, "Vzz_axis": "at 86° to its shortest bond (to W)", "isotope": "17O", "quadrupole_coupling_size_MHz": 1.59, "highest_NQR_line_MHz": 0.45}, "O3": {"Vzz_1e21_V_per_m2": 1.45, "asymmetry": 0.83, "Vzz_axis": "at 89° to its shortest bond (to W)", "isotope": "17O", "quadrupole_coupling_size_MHz": 0.896, "highest_NQR_line_MHz": 0.244}, "O4": {"Vzz_1e21_V_per_m2": -1.93, "asymmetry": 0.36, "Vzz_axis": "at 22° to its shortest bond (to W)", "isotope": "17O", "quadrupole_coupling_size_MHz": 1.19, "highest_NQR_line_MHz": 0.349}, "O5": {"Vzz_1e21_V_per_m2": -1.74, "asymmetry": 0.79, "Vzz_axis": "at 72° to its shortest bond (to W)", "isotope": "17O", "quadrupole_coupling_size_MHz": 1.07, "highest_NQR_line_MHz": 0.295}, "O6": {"Vzz_1e21_V_per_m2": 4.47, "asymmetry": 0.88, "Vzz_axis": "at 73° to its shortest bond (to W)", "isotope": "17O", "quadrupole_coupling_size_MHz": 2.76, "highest_NQR_line_MHz": 0.746}, "O7": {"Vzz_1e21_V_per_m2": 6.03, "asymmetry": 0.29, "Vzz_axis": "at 15° to its shortest bond (to W)", "isotope": "17O", "quadrupole_coupling_size_MHz": 3.74, "highest_NQR_line_MHz": 1.1}}}, "structure": {"cell": {"a": 6.014, "b": 7.084, "c": 7.605, "alpha": 72.55, "beta": 85.53, "gamma": 76.52}, "sites": [["Ag", "2i", 0.2212, 0.2132, 0.2452], ["Ag", "2i", 0.2237, 0.835, 0.539], ["W", "2i", 0.2321, 0.2465, 0.7239], ["W", "2i", 0.2254, 0.7906, 0.046], ["O", "2i", 0.0733, 0.7865, 0.2954], ["O", "2i", 0.1075, 0.1426, 1.0018], ["O", "2i", 0.1654, 0.5052, 0.6983], ["O", "2i", 0.2771, 0.5361, 0.0686], ["O", "2i", 0.2987, 0.9016, 0.8046], ["O", "2i", 0.3424, 0.2271, 0.5051], ["O", "2i", 0.482, 0.816, 0.1536]], "relaxed_in": "r²SCAN", "starting_structure": "a measured one from the Crystallography Open Database"}, "ground_state": {"method": "r²SCAN", "program": "dft", "energy_above_hull_meV_per_atom": 0, "magnetic_order": "none"}, "notes_on_the_results": {"notes": ["By Löwdin's projections, O1's p orbital along the axis of Vzz holds 1.74 electrons, and the two across it 1.62 each on average; O6's p orbital along the axis of Vzz holds 1.57 electrons, and the two across it 1.65 each on average; O7's p orbital along the axis of Vzz holds 1.54 electrons, and the two across it 1.70 each on average. These counts move charge from anions to cations, so they compare only between sites with like neighbours, and to about 0.03 electron. In our tests an imbalance of under 0.2 electron followed the gradient poorly.", "Where the asymmetry is near 1, Vzz's sign and axis say little.", "The remaining notes are on the crystal's structure and ground state.", "The crystal's relaxation moved far from the starting structure."]}, "run_times": {"this_property": ["r²SCAN single point with electric field gradients (22 atoms, 140 k-points): 16 s on 16 vCPUs (AMD EPYC).", "r²SCAN single point (22 atoms, 140 k-points): 24 s on 16 vCPUs (Intel Xeon).", "Together these used 11 vCPU-minutes."]}}